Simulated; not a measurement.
{"step": "NH2* + O* → NH* + OH*", "face": "TaSi₂(10-12)", "about": "Part of a network of reactions for the thermal atomic layer deposition of TaSi2 on itself. The slab was cut from the crystal at rev-vdW-DF2's lattice (a = 4.800, c = 6.586 Å), and is 7.6 Å thick, with its lowest 52% of atoms held and Si outermost. In rev-vdW-DF2 it had the lowest surface energy of 24 endings of 6 low-index faces that aren't polar, each in its smallest cell, at chemical potentials midway between those of the film's equilibria with its two neighbouring solids. In rev-vdW-DF2's tests of this slab with Cl, CO and an adatom, a finer k-mesh than the energies' moved an energy of adsorption by up to 0.009 eV (0.6%), a wider cell (where the site was the same) by 0.01 eV (0.7%), and more held layers by 0.06 eV (3.8%), where the percentages are of those energies' mean size.", "method": "Plane-wave PAW DFT in our DFT code. rev-vdW-DF2 made the structures and vibrations, from starts that learned potentials proposed, and r²SCAN+rVV10, optB88-vdW and RPBE are single points on those structures. optB88-vdW is close kin to rev-vdW-DF2, so their agreement shows little, and RPBE has no dispersion, so it binds large fragments too weakly. A star marks what is adsorbed. Each fragment is alone in its cell on a clean face, where a film that grows is crowded and rough. Energies are electronic, with no zero-point energy unless they say so. The slab is Ta27Si60, with its lowest 45 atoms held, in a cell of 1.53 nm² by 22.5 Å, with a dipole correction. Its k-mesh is 2×2 shifted for structures and 3×3 shifted for energies, which are extrapolated from a Gaussian smearing of 0.2 eV. Each energy had a search for lower electronic states. rev-vdW-DF2's also tested for a magnet, and the other methods have spin only where it found one. Wavenumbers are with the slab held still, so by the reduced mass the stretch of a bond to one of its atoms is too low, by up to about half where that atom is much the lighter. Reactants and products are each at their lowest found, and apart, from runs that aren't among those timed here. Atoms count as bonded within 1.22 times the sum of their covalent radii plus 0.1 Å, and hollows of different stacking aren't told apart.", "search": "The learned potential PET-MAD began 18 scans and 40 guesses with the bonds half made, and refined the lowest, which it also tried at 24 other places. Another learned potential climbed from 32 copies of the lowest tops. DFT tried 2 of the lowest paths, and a lower one may exist. Moves between sites and conformers are taken to be faster than the step. One calculator jumped between all these structures, which is the likely cause of any warning on its trajectory's energy.", "known_errors": ["Against 15 barriers of small molecules on Ru, Rh, Ir and NiAl, derived from measurements (three are those of functionals that match molecular beams, one of them RPBE), the mean absolute error was 0.41 eV (46% of the mean size) in rev-vdW-DF2, 0.50 (55%) in r²SCAN+rVV10, 0.35 (39%) in optB88-vdW and 0.16 (18%) in RPBE. On average rev-vdW-DF2 put the 7 from the gas 0.56 eV (77%) too low, the 5 splittings on the surface 0.29 eV (31%) too low and the 3 recombinations 0.28 eV (22%) too high. In rev-vdW-DF2, 29 differences between them of over 0.2 eV (0.87 on average) were 58% off, and 86% had the right sign. So rev-vdW-DF2 missed our pass mark (0.2 eV and 25%, with differences under 50% off and 85% right in sign). RPBE met it. Trends between faces are barely tested. No measured case had a halogen, a precursor or a large ligand, or was on Mo or a silicide.", "A random 162 steps were searched again on PET-MAD alone, about three times as hard and from another seed. In rev-vdW-DF2 its top was over 0.1 eV lower (about 14% of a typical barrier) in 24, and that much higher in 11. Only 10 of the lower ones were converged saddles that lead to the products, and those were at most 0.5 eV lower.", "As a test of the program alone, VASP made r²SCAN+rVV10 single points on the same structures for 1099 steps of smaller fragments without spin. Its barriers differed from our DFT code's by a mean 0.004 eV (0.6% of their mean size), and by at most 0.03."], "outcome": "The top is a saddle that was converged on DFT's forces, with a negative curvature along its mode. DFT relaxations from its two sides gave the structures before and after it. Those could stop at 0.05 eV/Å, so either may be a shelf and no true minimum.", "top_above_the_reactants_eV": {"rev-vdW-DF2": 1.09, "r²SCAN+rVV10": 1.23, "optB88-vdW": 1.17, "RPBE": 1.06, "range": "0.17 eV, 15% of their mean size (0.14 eV without RPBE)"}, "reaction_energy_eV": {"rev-vdW-DF2": 0.48, "r²SCAN+rVV10": 0.47, "optB88-vdW": 0.51, "RPBE": 0.47, "range": "0.04 eV, 8% of their mean size (0.04 eV without RPBE)", "signs": "agree"}, "rates": {"about": "By transition-state theory, at kT/h over the highest in free energy of the top and the two sides, with no tunnelling, diffusion or count of equivalent paths. Where two fragments meet, a constant is per site, and is to be multiplied by both coverages. The adsorbate's atoms vibrate harmonically on a rigid slab, with imaginary modes and those under 50 cm⁻¹ raised to that, which understates the entropy of what is loosely bound.", "°C": [200, 300, 400], "forward": {"rev-vdW-DF2_zero_point_change_to_the_top_eV": -0.13, "rev-vdW-DF2_prefactor_over_the_top_at_300_°C_per_s": "4.0e+12", "log10_rate_constant_per_s": {"rev-vdW-DF2": [2.3, 4.1, 5.4], "r²SCAN+rVV10": [0.9, 2.9, 4.4], "optB88-vdW": [1.4, 3.4, 4.8], "RPBE": [2.7, 4.4, 5.7], "range": [1.8, 1.5, 1.3], "range_without_RPBE": [1.4, 1.2, 1.0]}}, "backward": {"rev-vdW-DF2_zero_point_change_to_the_top_eV": -0.1, "rev-vdW-DF2_prefactor_over_the_top_at_300_°C_per_s": "3.3e+12", "log10_rate_constant_per_s": {"rev-vdW-DF2": [7.0, 8.0, 8.6], "r²SCAN+rVV10": [5.6, 6.8, 7.6], "optB88-vdW": [6.5, 7.5, 8.3], "RPBE": [7.4, 8.3, 8.9], "range": [1.8, 1.5, 1.3], "range_without_RPBE": [1.4, 1.2, 1.0]}}}, "in_rev-vdW-DF2": {"apart": {"NH2*": "N to 1 Si and 1 Ta", "O*": "O to 1 Si and 2 Ta", "NH*": "N to 1 Si and 2 Ta", "OH*": "O to 1 Si and 1 Ta"}, "along_the_path": {"before": {"eV_against_the_top_on_the_structures_mesh": -1.15, "parting_N1–H3_Å": 1.02, "forming_H3–O4_Å": 3.24, "bonded": "N to 1 Si and 1 Ta; O to 1 Si and 2 Ta"}, "top": {"eV_against_the_top_on_the_structures_mesh": 0.0, "parting_N1–H3_Å": 1.42, "forming_H3–O4_Å": 1.13, "bonded": "N to 1 Si and 1 Ta; O to 1 Si and 1 Ta"}, "after": {"eV_against_the_top_on_the_structures_mesh": -0.01, "parting_N1–H3_Å": 1.65, "forming_H3–O4_Å": 1.04, "bonded": "N to 1 Si and 1 Ta; O to 1 Si and 1 Ta"}}, "at_the_top": {"bonds_to_the_slab_Å": {"N1–Si(s)": [1.76], "N1–Ta(s)": [2.18], "O4–Si(s)": [1.75], "O4–Ta(s)": [2.18]}, "own_bonds_Å": {"N1–H2": 1.02, "H3–O4": 1.13}, "bader_charge_e": -2.09, "bader_charges_e": {"N1": -1.64, "H2": 0.38, "H3": 0.56, "O4": -1.4}, "work_function_eV": {"clean": 4.94, "with_it": 4.73}, "d_band_centre_of_the_bonded_atoms_when_clean_eV": 0.62, "largest_move_of_a_slab_atom_Å": 0.18, "wavenumbers_cm-1": "503i 258 323 416 557 589 659 848 888 1267 1420 3418", "structure_Å": "N1 0.00 0.00 0.97; H2 0.35 -0.33 1.87; H3 -0.58 1.30 0.97; O4 -1.06 2.28 0.67; Ta(s) 1.35 0.19 -0.73; Si(s) -1.08 -1.03 0.03; Ta(s) -0.05 3.06 -1.11; Si(s) -2.49 2.00 -0.29"}}, "notes_on_the_results": {"doubts": ["O* moves an atom of the slab by 0.77 Å, so it doesn't simply lie on the face as that was cut.", "NH* moves an atom of the slab by 0.77 Å, so it doesn't simply lie on the face as that was cut."]}, "run_times": ["a search for a fragment's poses with the learned potential PET-MAD (90 atoms): 368 s on 16 vCPUs (Intel Xeon).", "a search for a step's saddles with the learned potential PET-MAD (91 atoms): 1,254 s on 16 vCPUs (AMD EPYC).", "rev-vdW-DF2 search for a saddle and its ends in our DFT code, with the learned potential PET-MAD choosing the steps, 2 runs (91 atoms): 513 to 1,186 s each on 16 vCPUs (AMD EPYC, Intel Xeon).", "rev-vdW-DF2 relaxation of a slab in our DFT code (87 atoms): 36 s on 16 vCPUs (AMD EPYC).", "rev-vdW-DF2 single point on a slab in our DFT code, with a search for lower electronic states, 3 runs (87 to 91 atoms): 24 to 279 s each on 16 vCPUs (AMD EPYC).", "r²SCAN+rVV10 single point on a slab in our DFT code, with a search for lower electronic states, 2 runs (87 to 91 atoms): 109 to 486 s each on 16 vCPUs (AMD EPYC, Intel Xeon).", "optB88-vdW single point on a slab in our DFT code, with a search for lower electronic states, 2 runs (87 to 91 atoms): 45 to 65 s each on 16 vCPUs (AMD EPYC).", "RPBE single point on a slab in our DFT code, with a search for lower electronic states, 2 runs (87 to 91 atoms): 39 to 44 s each on 16 vCPUs (AMD EPYC).", "searches for saddles and their ends with a learned potential, and not DFT (91 atoms): 7 s on one shared H100.", "rev-vdW-DF2 force constants of an adsorbate by finite differences in our DFT code (91 atoms): 689 s on 16 vCPUs (Intel Xeon)."]}